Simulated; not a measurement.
{"formula": "Si3N4", "crystal": "β-Si3N4", "space_group": "P6_3/m", "property": "how much a point defect lowers the lattice thermal conductivity", "of": {"defect": "Zn on Si's site", "site": "6h (0.1754, 0.406, 0.25)", "charge": -2, "unpaired_electrons": 0, "guest's_distance_from_that_site_in_r²SCAN_Å": 0.06, "masses_amu": {"Zn": 65.4, "Si": 28.1}, "1e20_per_cm3_as_percent_of_the_atoms": 0.1}, "series": ["Defects on Si's site in β-Si3N4, at a charge of −2, as scatterers of heat", "Zn on Si's site in β-Si3N4, at each charge, as a scatterer of heat", "Zn on Si's site in different crystals, at a charge of −2, as a scatterer of heat"], "method": {"programs": "VASP 6.6.1 for the forces, phono3py 4.13 for three-phonon scattering and the Boltzmann equation, FourPhonon 1.3 for four-phonon scattering, and our own scripts for the sum over the three lowest branches, isotope scattering (by Tamura's formula), relaxations, force constants and T-matrix", "steps": ["The defect's spin and starting structure were taken from a separate search of ours in VASP, among several structures. By that search's energies in r²SCAN, set against HSE06's band edges, this is its stable charge for Fermi levels from 1.73 to 5.77 eV above the valence-band top, in a gap of 5.77 eV.", "It was relaxed in r²SCAN in supercells of 84 and 210 sites, and from r²SCAN's structure in HSE06 and in PBEsol in 84, each at that method's own lattice constants, in a uniform background charge. Its distances and stretching constants are given for the large supercell in r²SCAN, and for the small one in the other two.", "In each of those, force constants were calculated for the guest and its first neighbours, and for any far-moved or spin-bearing atoms and their neighbours, by moves of ±0.02 Å, with symmetry used for equivalent atoms. In r²SCAN's small supercell that was done for the nearest 17 atoms, out to about the second neighbours, and every method takes the outer ones' part from there. HSE06 and PBEsol take the change from the small supercell to the large one from r²SCAN. Further out, to about 9 Å, the change in the force constants comes from the defect's strain and the pure crystal's third-order constants.", "Each phonon's rate of scattering is the T-matrix's, which holds to all orders for one defect in an endless crystal (after Mingo and others, 2010). It's averaged over the defect's orientations, multiplied by the concentration, and added to the phonon's other rates. A rate that is given for a frequency is a weighted mean over the phonons within about 12% of it, each scaled to it as the fourth power (or within about 20% and as the square, for the pure crystal's). So near a sharp resonance it can be far from the rate at that very frequency. Mass and bonds interfere, so their separate parts don't add up to the whole. A resonance here is a frequency at which one scattering channel's phase shift rises through an odd multiple of π/2, where that channel scatters as strongly as it can. It may be sharp or very broad, and is counted only if the shift goes on by at least 0.1π before it falls back. The shifts are found with the crystal's spectrum smoothed over about 0.2% of its highest frequency, so a resonance that needs a sharper feature of that spectrum, such as a flat band's edge, isn't counted. In 200 tests on coarser grids of frequencies and wavevectors, 96% gave the same result within 3%. In the others the lowest resonance moved by up to 60%, or was found on only one grid.", "The pure crystal was relaxed in each method, at 0 K and with no thermal expansion. HSE06's was relaxed in r²SCAN with the hybrid's change in the forces and stress added, as found in a supercell of 84 atoms.", "Its harmonic force constants come from moving each atom by ±0.02 Å, in r²SCAN in a supercell of 210 atoms. HSE06's and PBEsol's are those, plus the method's own difference from r²SCAN in 84 atoms. Each supercell has one k-point, away from Γ, and a cutoff of 420 eV. The dipoles' long-range part has VASP's Born charges in PBEsol, and the electronic permittivity in r²SCAN from our DFT code. It's multiplied by 1.01 in HSE06 and 0.93 in PBEsol, as fitted to their distant force constants.", "Its third- and fourth-order constants were fitted to the forces in small, randomly shaken supercells, in r²SCAN and in PBEsol. HSE06 has no fit of its own. It takes r²SCAN's, with the third order multiplied by 1.01, the ratio of the two methods' cubic forces in one shaken supercell.", "The conductivity is the lattice's alone, with three-phonon, four-phonon and natural isotope scattering, and is a mean over directions unless one is named. Relaxation times were summed over a mesh of 1,701 wavevectors, except in the three lowest branches, which our own script summed over 6,000 distinct ones that crowd towards Γ. There the three- and four-phonon rates are interpolated, with the three-phonon ones near Γ calculated on meshes two and four times as fine. For longer waves than were calculated, both are taken to fall as the square of the frequency. What the full solution of the Boltzmann equation adds to the relaxation times' result was taken from a mesh of 275 wavevectors, and the tunnelling between branches was added."], "known_error": "This method missed our pass mark against measurements at 300 K. For 11 impurities that give few free carriers, r²SCAN's added thermal resistivity is typically off by a factor of 1.6, either way, where the mark was 1.5. The worst three are off by 2.5 to 3, and the conductivity itself typically by 22%. Of 21 pairs of their samples that differ clearly, 15 are in the right order. A twelfth impurity gave no result. It's much worse for dopants that give free carriers. For five in Si, 3C-SiC and GaN, the measured added resistivity is typically four times r²SCAN's, and can be far more, probably because the carriers' own scattering is left out. So these values aren't those of a crystal with that many free carriers. The change in the force constants is cut off beyond the nearest atoms, in every method alike. Against r²SCAN's own forces for a frozen sound wave, on ten dopants, that put the bonds' part of the scattering off by about 10% in the middle of the acoustic band, and by a typical factor of 1.5 (2.7 at worst) at the lowest frequencies tested, either way. Against published calculations of 12 defects, r²SCAN's added resistivity is within 40% for nine. For three shallow dopants it's about two to four times smaller than theirs, which we haven't explained."}, "results": {"r²SCAN": {"mean_conductivity_at_300_K_without_free_carriers_W_per_m_K": {"pure": 208, "1e17 per cm³": 207, "1e18 per cm³": 200, "1e19 per cm³": 160, "1e20 per cm³": 81.9, "1e21 per cm³": 35.8}, "defects_per_cm3_that_lower_it_by": {"a tenth": 3.1e+18, "half": 5.1e+19}, "with_1e20_defects_per_cm3": {"fall_at_300_K_percent": 61, "added_thermal_resistivity_at_300_K_m_K_per_kW": 7.4, "conductivity_at_300_K_with_part_of_the_scattering_W_per_m_K": {"the change of mass alone": 137, "the change of the bonds alone": 108}, "other_conductivities_W_per_m_K": {"across c, at 300 K": {"pure": 143, "with_defects": 64.7}, "along c, at 300 K": {"pure": 337, "with_defects": 116}, "at 200 K": {"pure": 395, "with_defects": 122}, "at 400 K": {"pure": 137, "with_defects": 64.0}, "at 600 K": {"pure": 80.8, "with_defects": 46.1}, "with boundaries that limit free paths to 20 nm, at 300 K": {"pure": 25.1, "with_defects": 16.5}, "with boundaries that limit free paths to 100 nm, at 300 K": {"pure": 66.8, "with_defects": 29.2}, "with boundaries that limit free paths to 1000 nm, at 300 K": {"pure": 143, "with_defects": 46.8}}, "below_which_half_of_the_heat_is_carried_by_relaxation_times_at_300_K": {"frequency_THz": {"pure": 5.0}, "free_path_nm": {"pure": 260}}, "mean_scattering_rates_of_phonons_at_300_K_per_ns": {"2 THz": {"by_the_defects": 1.3, "by_their_mass_alone": 0.25, "by_their_bonds_alone": 0.63, "in_the_pure_crystal": 5.8}, "3 THz": {"by_the_defects": 27, "by_their_mass_alone": 2.0, "by_their_bonds_alone": 9.1, "in_the_pure_crystal": 13}, "4 THz": {"by_the_defects": 130, "by_their_mass_alone": 5.9, "by_their_bonds_alone": 15, "in_the_pure_crystal": 17}, "6 THz": {"by_the_defects": 160, "by_their_mass_alone": 58, "by_their_bonds_alone": 150, "in_the_pure_crystal": 37}, "8 THz": {"by_the_defects": 170, "by_their_mass_alone": 65, "by_their_bonds_alone": 180, "in_the_pure_crystal": 52}, "12 THz": {"by_the_defects": 140, "by_their_mass_alone": 45, "by_their_bonds_alone": 130, "in_the_pure_crystal": 86}}}, "lowest_resonance": {"frequency_THz": 4.6}, "the_guest's_neighbours": [{"to": "3 N", "distance_Å": 1.93, "stretching_constant_eV_per_Å2": 9.4}, {"to": "1 N", "distance_Å": 1.93, "stretching_constant_eV_per_Å2": 8.8}], "Si's_neighbours_in_the_pure_crystal": [{"to": "4 N", "distance_Å": 1.73, "stretching_constant_eV_per_Å2": 15.8}], "principal_stiffnesses_against_moving_that_atom_alone_eV_per_Å2": {"Zn": [14.1, 15.8, 18.9], "Si in the pure crystal": [33.6, 36.5, 38.8]}}, "HSE06": {"mean_conductivity_at_300_K_without_free_carriers_W_per_m_K": {"pure": 207, "1e17 per cm³": 206, "1e18 per cm³": 200, "1e19 per cm³": 160, "1e20 per cm³": 81.4, "1e21 per cm³": 35.7}, "defects_per_cm3_that_lower_it_by": {"a tenth": 3.1e+18, "half": 5e+19}, "with_1e20_defects_per_cm3": {"fall_at_300_K_percent": 61, "added_thermal_resistivity_at_300_K_m_K_per_kW": 7.5, "conductivity_at_300_K_with_part_of_the_scattering_W_per_m_K": {"the change of mass alone": 136, "the change of the bonds alone": 107}, "other_conductivities_W_per_m_K": {"across c, at 300 K": {"pure": 143, "with_defects": 64.4}, "along c, at 300 K": {"pure": 336, "with_defects": 115}, "at 200 K": {"pure": 391, "with_defects": 121}, "at 400 K": {"pure": 137, "with_defects": 63.9}, "at 600 K": {"pure": 81.0, "with_defects": 46.1}, "with boundaries that limit free paths to 20 nm, at 300 K": {"pure": 25.3, "with_defects": 16.6}, "with boundaries that limit free paths to 100 nm, at 300 K": {"pure": 67.2, "with_defects": 29.3}, "with boundaries that limit free paths to 1000 nm, at 300 K": {"pure": 143, "with_defects": 46.7}}, "below_which_half_of_the_heat_is_carried_by_relaxation_times_at_300_K": {"frequency_THz": {"pure": 5.0}, "free_path_nm": {"pure": 260}}, "mean_scattering_rates_of_phonons_at_300_K_per_ns": {"2 THz": {"by_the_defects": 1.3, "by_their_mass_alone": 0.25, "by_their_bonds_alone": 0.61, "in_the_pure_crystal": 6.0}, "3 THz": {"by_the_defects": 27, "by_their_mass_alone": 2.0, "by_their_bonds_alone": 9.0, "in_the_pure_crystal": 13}, "4 THz": {"by_the_defects": 130, "by_their_mass_alone": 5.9, "by_their_bonds_alone": 15, "in_the_pure_crystal": 17}, "6 THz": {"by_the_defects": 170, "by_their_mass_alone": 58, "by_their_bonds_alone": 150, "in_the_pure_crystal": 37}, "8 THz": {"by_the_defects": 170, "by_their_mass_alone": 64, "by_their_bonds_alone": 180, "in_the_pure_crystal": 53}, "12 THz": {"by_the_defects": 140, "by_their_mass_alone": 44, "by_their_bonds_alone": 130, "in_the_pure_crystal": 86}}}, "lowest_resonance": {"frequency_THz": 4.6}, "the_guest's_neighbours": [{"to": "3 N", "distance_Å": 1.93, "stretching_constant_eV_per_Å2": 9.2}, {"to": "1 N", "distance_Å": 1.94, "stretching_constant_eV_per_Å2": 8.6}], "Si's_neighbours_in_the_pure_crystal": [{"to": "4 N", "distance_Å": 1.73, "stretching_constant_eV_per_Å2": 16.1}], "principal_stiffnesses_against_moving_that_atom_alone_eV_per_Å2": {"Zn": [13.8, 15.6, 18.6], "Si in the pure crystal": [33.9, 37.0, 39.3]}}, "PBEsol": {"mean_conductivity_at_300_K_without_free_carriers_W_per_m_K": {"pure": 165, "1e17 per cm³": 164, "1e18 per cm³": 159, "1e19 per cm³": 130, "1e20 per cm³": 67.4, "1e21 per cm³": 29.0}, "defects_per_cm3_that_lower_it_by": {"a tenth": 3.6e+18, "half": 5.7e+19}, "with_1e20_defects_per_cm3": {"fall_at_300_K_percent": 59, "added_thermal_resistivity_at_300_K_m_K_per_kW": 8.8, "conductivity_at_300_K_with_part_of_the_scattering_W_per_m_K": {"the change of mass alone": 113, "the change of the bonds alone": 87.7}, "other_conductivities_W_per_m_K": {"across c, at 300 K": {"pure": 113, "with_defects": 52.8}, "along c, at 300 K": {"pure": 267, "with_defects": 96.6}, "at 200 K": {"pure": 306, "with_defects": 97.0}, "at 400 K": {"pure": 110, "with_defects": 53.3}, "at 600 K": {"pure": 65.5, "with_defects": 38.5}, "with boundaries that limit free paths to 20 nm, at 300 K": {"pure": 23.3, "with_defects": 15.5}, "with boundaries that limit free paths to 100 nm, at 300 K": {"pure": 59.0, "with_defects": 26.7}, "with boundaries that limit free paths to 1000 nm, at 300 K": {"pure": 118, "with_defects": 41.6}}, "below_which_half_of_the_heat_is_carried_by_relaxation_times_at_300_K": {"frequency_THz": {"pure": 4.9}, "free_path_nm": {"pure": 210}}, "mean_scattering_rates_of_phonons_at_300_K_per_ns": {"2 THz": {"by_the_defects": 2.0, "by_their_mass_alone": 0.31, "by_their_bonds_alone": 0.97, "in_the_pure_crystal": 7.8}, "3 THz": {"by_the_defects": 33, "by_their_mass_alone": 2.2, "by_their_bonds_alone": 11, "in_the_pure_crystal": 17}, "4 THz": {"by_the_defects": 180, "by_their_mass_alone": 6.6, "by_their_bonds_alone": 18, "in_the_pure_crystal": 21}, "6 THz": {"by_the_defects": 170, "by_their_mass_alone": 61, "by_their_bonds_alone": 180, "in_the_pure_crystal": 45}, "8 THz": {"by_the_defects": 170, "by_their_mass_alone": 54, "by_their_bonds_alone": 170, "in_the_pure_crystal": 66}, "12 THz": {"by_the_defects": 130, "by_their_mass_alone": 43, "by_their_bonds_alone": 110, "in_the_pure_crystal": 110}}}, "lowest_resonance": {"frequency_THz": 4.3}, "the_guest's_neighbours": [{"to": "3 N", "distance_Å": 1.92, "stretching_constant_eV_per_Å2": 9.1}, {"to": "1 N", "distance_Å": 1.93, "stretching_constant_eV_per_Å2": 8.3}], "Si's_neighbours_in_the_pure_crystal": [{"to": "4 N", "distance_Å": 1.74, "stretching_constant_eV_per_Å2": 15.6}], "principal_stiffnesses_against_moving_that_atom_alone_eV_per_Å2": {"Zn": [13.2, 15.2, 17.9], "Si in the pure crystal": [31.8, 35.1, 37.2]}}}, "agreement": "At 300 K, 1e20 of these defects per cm³ lower the mean conductivity by 61% in r²SCAN, 61% in HSE06 and 59% in PBEsol. So the methods agree closely on the added resistivity, whose largest value is 1.18 times the smallest. Beside that of the Si that it replaces, the guest's mean stiffness is 55% lower in r²SCAN, 56% lower in HSE06 and 56% lower in PBEsol. In every method the change of the bonds alone scatters more than that of mass. The lowest resonance is at 4.6 THz in r²SCAN, 4.6 THz in HSE06 and 4.3 THz in PBEsol.", "structure": {"host": {"cell_in_Å": {"r²SCAN": {"a": 7.605, "c": 2.906}, "HSE06": {"a": 7.598, "c": 2.902}, "PBEsol": {"a": 7.626, "c": 2.911}}, "sites_in_r²SCAN": [["Si", "6h", 0.1754, 0.406, 0.25], ["N", "2c", 0.3333, 0.6667, 0.25], ["N", "6h", 0.3303, 0.299, 0.25]], "starting_structure": "a measured one from the Crystallography Open Database"}, "the_guest's_place_in_r²SCAN_as_fractions_of_the_cell": [0.168, 0.406, 0.25], "nearby_atoms_in_r²SCAN_in_Å_from_the_guest_with_x_along_a_and_y_in_the_plane_of_a_and_b": [["Zn", 0.0, 0.0, 0.0], ["N", -0.87, -0.53, 1.63], ["N", -0.87, -0.53, -1.63], ["N", 0.29, 1.91, 0.0], ["N", 1.78, -0.76, 0.0], ["Si", 0.04, -0.02, -2.91], ["Si", 0.04, -0.02, 2.91], ["Si", -1.11, 2.78, 0.0], ["Si", -2.18, -1.52, 1.48], ["Si", -2.18, -1.52, -1.48], ["Si", 1.85, 2.43, 0.0], ["N", -2.53, 1.75, 0.0], ["Si", 2.49, -1.16, 1.44], ["Si", 2.49, -1.16, -1.44], ["N", -2.17, -2.46, 0.0]]}, "notes": {"on all the methods": ["These values are for this defect alone, spread at random, with no clusters or precipitates. The higher concentrations may be far more than the crystal can dissolve.", "A charged defect comes with free carriers or with other defects that balance its charge, and their own scattering is left out, as is any heat that carriers conduct. For a shallow dopant, the free carriers can scatter more than the dopant does.", "The charge's pull on the ions is included only within the supercell. In 16 tests in r²SCAN, carrying it on to 11 Å by Coulomb's law typically raised the added resistivity by about 10% (from −4 to +21%), so it's probably a little low here, unless other charges screen that pull. The rates at the lowest frequencies typically rose by half, and at most nearly threefold, while some others fell. In 56 more tests it moved the lowest resonance by over 10% in about a tenth, and at most by a factor of two.", "In r²SCAN the defect has less symmetry in the small supercell than in the large one. So where HSE06 and PBEsol split neighbours or stiffnesses that are alike in r²SCAN, that's probably their small supercell's doing.", "Spin–orbit coupling is left out.", "In r²SCAN, the added resistivity at 1e20 per cm³ changes by 1.2% without the finest mesh of wavevectors, by relaxation times, and by 1.6% if the second neighbours' own force constants come from the strain alone.", "Our conductivity of pure β-Si3N4 is about twice the measured one in r²SCAN and HSE06, and 1.5 times in PBEsol. Li and others (1999) found 69 W/(m K) across c and 180 along it, in single grains of a ceramic, and Tatsumi, Togo and Tanaka (arXiv:1612.08480), who quote that, calculated nearly the same. We haven't explained the gap, though fresh force constants in PBEsol gave our own value again within 5%. So our conductivities, and the shares by which defects lower them, may be much too high.", "The pure crystal's own force constants and scattering rates were calculated once beforehand, in 600 core-hours, which the runs below leave out.", "VASP prints its BRMIX warning once in a charged cell's first, rough run, since that starts from neutral atoms' density. That one is harmless."]}, "run_times": ["r²SCAN relaxation in VASP (84 atoms): 595 s on 16 vCPUs (AMD EPYC).", "r²SCAN force constants in VASP, 3 runs (84 atoms): 883 to 2,503 s each on 16 vCPUs (AMD EPYC, Intel Xeon).", "the change in the force constants, and the supercell's stability, 4 runs: 2 s each on 4 vCPUs (AMD EPYC, Intel Xeon).", "r²SCAN relaxation in VASP, 2 runs (210 atoms): 304 to 1,728 s each on 32 vCPUs (AMD EPYC, Intel Xeon).", "r²SCAN force constants in VASP, 4 runs (210 atoms): 1,160 to 1,420 s each on 32 vCPUs (AMD EPYC).", "the T-matrix, and the Boltzmann equation in phono3py, 3 runs: 125 to 203 s each on 16 vCPUs (AMD EPYC).", "the scattering's phase shifts, for any resonances, 3 runs: 74 to 95 s each on 16 vCPUs (AMD EPYC).", "HSE06 relaxation in VASP (84 atoms): 584 s on 16 vCPUs (AMD EPYC).", "HSE06 force constants in VASP, 3 runs (84 atoms): 1,095 to 2,282 s each on 16 vCPUs (AMD EPYC).", "PBEsol relaxation in VASP (84 atoms): 134 s on 16 vCPUs (AMD EPYC).", "PBEsol force constants in VASP (84 atoms): 842 s on 16 vCPUs (AMD EPYC)."]}